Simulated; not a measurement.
{"material": "amorphous SiO₂/largely crystalline HfO₂ with an oxide layer of 75% Sc and 25% Y", "family": "dipole layers between amorphous silica and largely crystalline hafnia", "design": {"dopant": "Y", "codopant": "Sc", "share": 75}, "added_cations_1e14_per_cm2": {"Sc": 5.44, "Y": 1.81}, "method": "Learned potentials made this structure. NEP89 quenched the two films, and PET-MAD relaxed them, and then, with every mass set to 25 u, melted the middle of the stack at 5000 K, held it at 3200 K for 4.5 ps, cooled it to 1400 K in 9 ps and then to 100 K, and relaxed it. r²SCAN at 500 eV (PAW, Γ point, dipole correction) then relaxed it for up to 12 steps, towards 0.12 eV/Å. Atoms tagged 0 stayed where the potentials put them, and those tagged 2 moved as one body. The undoped stacks' and crystalline oxides' values were calculated beforehand in the DFT code, with the same PAW files. A threshold shift is the vacuum step of a blank, which is the same stack with a layer of HfO₂, less this stack's.", "check_against_measurements": "This method missed its check: for six elements, differences between mean shifts were 0.32 V off, where 0.25 was allowed and predicting no change gives 0.44. That supports a large change's direction, and not its size. The other quantities are unchecked. Measured with Sc alone, in other stacks: −0.05 V for a whole film of its oxide, with fixed charge taken out (Adachi et al., ECS Transactions 11(4), 157, 2007). Measured with Y alone, in other stacks: −0.14 V for 0.1 nm of its oxide, and −0.22 V for 0.7 nm (Zheng et al., IEEE Transactions on Electron Devices, 2022).", "limits": "There is no silicon channel, gate metal or fixed charge, and the layer was put at the interface by hand. The potentials have no explicit long-range electrostatics. PET-MAD's energies favour large dipoles more than r²SCAN's do, so it probably exaggerates differences between layers. The slab's free faces can set its gap. The melt's height is fixed by an assumed volume for each oxide, which the added thickness mostly repeats.", "note": "This is one small glass. Its step scatters from glass to glass by 0.6 to 1.2 V, depending on the layer, so only the mean of many is a prediction. A state's shares are as the DFT code divides it among the atoms, and another division would give other shares.", "zero_of_the_shifts": "The blank only adds HfO₂ to HfO₂, which should shift nothing, yet its vacuum step lies 0.26 ± 0.05 V from that of the stack with no layer, for an unknown cause. So the zero of these shifts is unsure by about that much, and those from the blank were mostly more negative than the measured ones. This layer's mean shift is negative from the blank and positive from the stack with no layer, so the calculation doesn't show which way it moves a threshold.", "threshold_shift_of_all_cells_V": {"mean": -0.136, "standard_error": 0.066, "cells": 128, "mean_from_the_stack_with_no_layer": 0.129}, "r2SCAN": {"vacuum_step_hafnia_less_silica_eV": -2.213, "slab_gap_eV": 4.106, "highest_filled_state_shares": {"O": 0.94, "Si": 0.01, "Hf": 0.04, "Sc": 0.0, "Y": 0.0}, "lowest_empty_state_shares": {"O": 0.41, "Si": 0.0, "Hf": 0.57, "Sc": 0.01, "Y": 0.0}, "threshold_shift_V": 1.068, "largest_force_left_eV_per_angstrom": 0.074, "dopants": {"Sc": {"effective_coordination_number": 4.54, "oxygen_bond_angstrom": 2.058, "share_of_its_oxygens_on_Si": 0.54, "share_of_its_oxygens_on_Hf": 0.5}, "Y": {"effective_coordination_number": 5.42, "oxygen_bond_angstrom": 2.263, "share_of_its_oxygens_on_Si": 0.77, "share_of_its_oxygens_on_Hf": 0.38}}, "Si_O_Si_bridges": 39, "oxygens_on_one_Si": 18, "O_O_bonds": 0}, "structure_from_the_learned_potentials": {"cell_angstrom": [10.5, 10.5, 29.0], "elements": "O O O O O O O O O Si O O Si Si O Si Si Si O O O O O O O Si O O O O O Si O O O O O O O O O O Si Si Si O Si O O O Si O O O Si Si O O Si Si Si O Si O Si Si O O Si O Si Si O Hf O O Hf Hf Hf O O Hf Hf O O O O Hf O O O O Hf Hf Hf Hf Hf O O O O Hf Hf O O O Hf O Hf O O O Hf Hf O O Hf O O Hf O Hf O O O Hf Hf O O O O O O Hf O O O O O O O O O O Sc O O O O Sc Sc O Sc O O O Y O Sc O Y O Sc O", "tags": "01101110110101000101001000100111001000011100110111111101000100000100111121112212122111121122111111222112222212221121222222121221111122122212111111111111111111111111", "positions_angstrom": [[2.528, 2.356, 7.862], [2.516, 8.387, 10.899], [6.363, 2.786, 13.623], [9.384, 2.866, 5.59], [0.567, 1.247, 12.717], [5.657, 7.102, 13.991], [7.478, 8.769, 13.877], [5.701, 1.542, 8.248], [5.106, 2.026, 10.836], [1.585, 7.346, 10.057], [9.777, 0.232, 5.859], [1.819, 5.9, 10.688], [1.121, 2.605, 8.636], [6.983, 1.285, 13.634], [4.651, 5.591, 5.32], [5.046, 5.304, 8.474], [5.757, 1.38, 6.635], [10.391, 9.7, 9.616], [10.267, 6.33, 7.675], [1.202, 2.248, 10.188], [6.161, 8.542, 7.977], [0.676, 4.146, 8.48], [2.468, 7.912, 15.523], [8.3, 8.687, 6.308], [2.06, 7.514, 8.46], [2.782, 2.344, 6.244], [5.944, 8.561, 10.795], [6.246, 7.569, 5.534], [6.214, 5.723, 7.442], [0.102, 8.154, 10.138], [1.432, 10.198, 9.32], [9.18, 4.609, 11.461], [2.756, 3.814, 5.556], [6.211, 10.37, 6.16], [7.547, 2.042, 9.942], [10.495, 1.789, 7.795], [9.468, 9.701, 8.314], [2.093, 6.323, 6.151], [4.251, 1.66, 6.022], [4.097, 9.485, 9.233], [2.433, 2.774, 12.392], [9.408, 2.983, 11.403], [6.706, 8.83, 6.48], [8.045, 3.649, 6.176], [2.801, 9.787, 10.14], [5.636, 0.431, 13.318], [3.29, 5.213, 6.138], [7.944, 0.955, 14.894], [9.636, 0.313, 10.577], [4.797, 6.702, 9.316], [6.936, 7.603, 14.89], [5.643, 4.026, 9.295], [1.329, 9.439, 13.931], [10.394, 5.145, 12.507], [1.117, 7.121, 7.189], [8.664, 1.581, 11.014], [1.428, 1.684, 5.595], [7.371, 4.934, 5.348], [9.78, 4.975, 8.441], [1.663, 1.581, 11.57], [6.162, 5.963, 5.837], [6.855, 2.518, 6.199], [9.676, 9.382, 6.743], [8.59, 4.231, 7.616], [10.389, 1.69, 6.163], [5.286, 8.3, 9.346], [3.717, 4.89, 7.669], [0.492, 8.458, 6.498], [2.453, 8.279, 13.875], [7.788, 5.018, 12.08], [5.985, 2.438, 9.567], [0.09, 6.509, 13.421], [3.553, 9.102, 23.68], [5.497, 6.899, 19.535], [2.104, 0.148, 17.556], [0.07, 5.375, 20.037], [1.804, 2.701, 23.25], [1.805, 7.95, 23.248], [9.113, 1.778, 16.401], [7.056, 6.661, 23.616], [7.142, 5.55, 20.04], [3.553, 5.286, 22.15], [5.304, 7.949, 23.248], [2.766, 1.479, 15.005], [2.713, 2.654, 18.461], [6.63, 8.331, 16.305], [7.39, 8.009, 19.129], [0.058, 0.036, 22.149], [0.173, 7.771, 19.045], [4.088, 3.623, 16.396], [0.052, 3.852, 23.673], [5.303, 9.416, 21.86], [3.773, 4.403, 18.124], [8.812, 1.094, 19.455], [5.242, 1.361, 19.562], [1.181, 9.669, 15.987], [7.081, 4.218, 18.395], [7.698, 6.14, 15.057], [0.055, 6.662, 23.616], [3.556, 1.412, 23.622], [1.805, 4.165, 21.858], [6.526, 9.461, 17.887], [1.199, 2.451, 14.323], [8.806, 9.42, 21.856], [1.806, 1.439, 21.668], [8.808, 6.691, 21.662], [8.804, 2.699, 23.243], [0.055, 9.104, 23.674], [1.653, 1.099, 19.216], [7.051, 3.85, 23.669], [5.301, 1.437, 21.662], [7.055, 1.41, 23.613], [8.948, 6.795, 19.481], [1.56, 6.477, 19.49], [5.304, 6.688, 21.665], [8.145, 0.345, 17.674], [5.302, 2.7, 23.243], [8.804, 4.169, 21.855], [8.81, 1.44, 21.66], [0.054, 5.285, 22.148], [1.807, 6.687, 21.665], [7.054, 0.034, 22.147], [3.5, 0.468, 20.019], [3.554, 3.853, 23.676], [5.233, 0.659, 17.652], [7.053, 5.286, 22.148], [3.554, 0.035, 22.154], [3.585, 5.792, 19.909], [7.798, 2.768, 19.466], [8.691, 5.581, 17.91], [10.138, 3.35, 15.422], [5.484, 5.618, 17.978], [1.807, 9.414, 21.856], [8.806, 7.952, 23.244], [6.89, 0.181, 19.949], [3.554, 6.66, 23.62], [0.055, 1.411, 23.62], [5.302, 4.167, 21.854], [2.097, 5.645, 17.666], [7.055, 9.102, 23.673], [4.915, 8.547, 18.744], [1.8, 6.799, 13.343], [5.27, 3.274, 19.031], [0.05, 0.168, 20.074], [5.666, 8.886, 12.724], [7.826, 3.424, 16.665], [0.026, 6.121, 15.032], [0.177, 0.892, 15.378], [8.05, 0.942, 12.399], [1.939, 5.875, 15.612], [3.622, 1.689, 16.726], [2.834, 0.47, 11.292], [2.521, 4.907, 12.33], [3.785, 8.717, 13.206], [2.043, 4.361, 14.36], [9.328, 5.228, 9.968], [6.264, 5.019, 13.471], [4.401, 4.424, 12.539], [4.533, 2.29, 12.608], [10.256, 1.867, 18.184], [9.497, 9.754, 13.801], [9.81, 7.774, 12.973], [9.048, 5.022, 16.004], [9.957, 8.967, 15.906]]}, "structure_after_r2SCAN": {"cell_angstrom": [10.5, 10.5, 29.0], "elements": "O O O O O O O O O Si O O Si Si O Si Si Si O O O O O O O Si O O O O O Si O O O O O O O O O O Si Si Si O Si O O O Si O O O Si Si O O Si Si Si O Si O Si Si O O Si O Si Si O Hf O O Hf Hf Hf O O Hf Hf O O O O Hf O O O O Hf Hf Hf Hf Hf O O O O Hf Hf O O O Hf O Hf O O O Hf Hf O O Hf O O Hf O Hf O O O Hf Hf O O O O O O Hf O O O O O O O O O O Sc O O O O Sc Sc O Sc O O O Y O Sc O Y O Sc O", "tags": "01101110110101000101001000100111001000011100110111111101000100000100111121112212122111121122111111222112222212221121222222121221111122122212111111111111111111111111", "positions_angstrom": [[2.528, 2.356, 7.862], [2.48, 8.392, 10.906], [6.405, 2.837, 13.613], [9.384, 2.866, 5.59], [0.594, 1.284, 12.687], [5.726, 7.171, 13.949], [7.569, 8.82, 13.808], [5.701, 1.542, 8.248], [5.139, 2.022, 10.853], [1.565, 7.354, 10.041], [9.777, 0.232, 5.859], [1.807, 5.904, 10.655], [1.121, 2.605, 8.636], [7.027, 1.339, 13.619], [4.651, 5.591, 5.32], [5.046, 5.304, 8.474], [5.757, 1.38, 6.635], [10.389, 9.7, 9.612], [10.267, 6.33, 7.675], [1.207, 2.248, 10.179], [6.161, 8.542, 7.977], [0.676, 4.146, 8.48], [2.57, 7.99, 15.408], [8.3, 8.687, 6.308], [2.06, 7.514, 8.46], [2.782, 2.344, 6.244], [6.01, 8.565, 10.765], [6.246, 7.569, 5.534], [6.214, 5.723, 7.442], [0.087, 8.155, 10.125], [1.433, 10.194, 9.316], [9.217, 4.627, 11.448], [2.756, 3.814, 5.556], [6.211, 10.37, 6.16], [7.563, 2.07, 9.915], [10.495, 1.789, 7.795], [9.468, 9.701, 8.314], [2.093, 6.323, 6.151], [4.251, 1.66, 6.022], [4.1, 9.458, 9.25], [2.469, 2.8, 12.343], [9.436, 3.003, 11.37], [6.706, 8.83, 6.48], [8.045, 3.649, 6.176], [2.8, 9.778, 10.138], [5.677, 0.481, 13.34], [3.29, 5.213, 6.138], [8.02, 1.013, 14.854], [9.64, 0.319, 10.574], [4.806, 6.695, 9.331], [7.03, 7.653, 14.815], [5.636, 4.022, 9.292], [1.414, 9.502, 13.814], [10.442, 5.161, 12.482], [1.117, 7.121, 7.189], [8.679, 1.608, 10.982], [1.428, 1.684, 5.595], [7.371, 4.934, 5.348], [9.78, 4.975, 8.441], [1.696, 1.59, 11.544], [6.162, 5.963, 5.837], [6.855, 2.518, 6.199], [9.676, 9.382, 6.743], [8.59, 4.231, 7.616], [10.389, 1.69, 6.163], [5.303, 8.29, 9.344], [3.717, 4.89, 7.669], [0.492, 8.458, 6.498], [2.527, 8.332, 13.756], [7.84, 5.028, 12.103], [5.99, 2.438, 9.564], [0.153, 6.547, 13.359], [3.728, 9.163, 23.566], [5.659, 6.935, 19.416], [2.269, 0.211, 17.435], [0.249, 5.417, 19.921], [1.979, 2.762, 23.136], [1.98, 8.011, 23.134], [9.218, 1.832, 16.315], [7.231, 6.722, 23.502], [7.312, 5.599, 19.933], [3.728, 5.347, 22.035], [5.479, 8.01, 23.134], [2.883, 1.547, 14.894], [2.875, 2.711, 18.34], [6.743, 8.381, 16.23], [7.564, 8.048, 19.017], [0.233, 0.097, 22.035], [0.344, 7.805, 18.945], [4.281, 3.638, 16.286], [0.227, 3.913, 23.559], [5.478, 9.477, 21.746], [3.934, 4.445, 17.99], [8.986, 1.146, 19.353], [5.419, 1.419, 19.455], [1.3, 9.733, 15.875], [7.226, 4.258, 18.303], [7.779, 6.193, 14.978], [0.23, 6.723, 23.502], [3.731, 1.473, 23.508], [1.98, 4.226, 21.744], [6.688, 9.512, 17.805], [1.281, 2.507, 14.257], [8.982, 9.481, 21.742], [1.982, 1.5, 21.554], [8.983, 6.752, 21.548], [8.979, 2.76, 23.129], [0.23, 9.164, 23.56], [1.822, 1.161, 19.09], [7.226, 3.911, 23.555], [5.476, 1.498, 21.548], [7.23, 1.471, 23.499], [9.115, 6.832, 19.362], [1.734, 6.518, 19.378], [5.479, 6.749, 21.55], [8.317, 0.377, 17.587], [5.478, 2.761, 23.129], [8.979, 4.23, 21.741], [8.985, 1.501, 21.546], [0.229, 5.346, 22.034], [1.982, 6.748, 21.551], [7.23, 0.095, 22.033], [3.672, 0.535, 19.906], [3.729, 3.914, 23.562], [5.406, 0.706, 17.559], [7.228, 5.346, 22.034], [3.729, 0.096, 22.04], [3.761, 5.821, 19.805], [7.926, 2.795, 19.367], [8.842, 5.615, 17.806], [10.229, 3.4, 15.328], [5.646, 5.664, 17.859], [1.982, 9.475, 21.742], [8.981, 8.013, 23.13], [7.056, 0.218, 19.848], [3.729, 6.721, 23.506], [0.23, 1.472, 23.506], [5.477, 4.228, 21.74], [2.27, 5.7, 17.548], [7.23, 9.162, 23.559], [5.075, 8.598, 18.67], [1.864, 6.837, 13.276], [5.414, 3.328, 18.93], [0.229, 0.221, 19.964], [5.751, 8.948, 12.678], [7.931, 3.466, 16.574], [0.112, 6.176, 14.972], [0.289, 0.951, 15.306], [8.058, 0.985, 12.366], [2.034, 5.955, 15.513], [3.79, 1.71, 16.604], [2.852, 0.475, 11.271], [2.56, 4.929, 12.262], [3.861, 8.758, 13.088], [2.134, 4.414, 14.309], [9.33, 5.252, 9.961], [6.274, 5.064, 13.438], [4.433, 4.445, 12.511], [4.563, 2.314, 12.628], [10.403, 1.941, 18.091], [9.583, 9.806, 13.702], [9.882, 7.813, 12.906], [9.132, 5.06, 15.894], [10.086, 9.022, 15.818]]}, "run_times": ["melt and quench of 2 cells with the learned potential PET-MAD, 64 runs (164 atoms): 3,015 to 5,520 s each on 4 vCPUs (AMD EPYC, Intel Xeon).", "r²SCAN relaxation, 128 runs (164 atoms): 101 to 997 s each on 16 vCPUs (AMD EPYC, Intel Xeon).", "HSE06 single point, 4 runs (164 atoms): 421 to 898 s each on 16 vCPUs (AMD EPYC, Intel Xeon)."]}